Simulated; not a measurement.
{"formula": "TaNbIr6", "space_group": "P4/mmm", "property": "optical response and colour of a metal", "method": {"name": "r²SCAN", "program": "dft", "known_error": "In our tests on 21 metals, its reflectance near 633 nm missed the measured one by 4 percentage points in the median, but by 19 to 28 in copper, TiN and AuAl₂, and in an earlier test by 38 in VN."}, "notes": ["The spectrum is that of independent particles, without local fields or spin–orbit coupling. The free electrons' damping isn't calculated, but taken as 0.1 eV. The transitions between bands are smeared by 0.1 eV, and their lifetimes, which would smooth peaks and dips, are left out.", "A reflectance is a flat surface's at normal incidence, and the colour is that of its mirror reflection in daylight. They and ε are means over polarisations. The film is free-standing and has that mean ε, and the sunlight is AM1.5G. The sphere is far smaller than the wavelength, and a value for a range is a mean over photon energy.", "The lowest plasmon is taken as the first energy at which ε₁ rises through zero with an ε₂ under 2, or under 5 if that zero is sharp. The strongest peak of energy loss can lie far higher. Over 8 eV ε₁ often grazes zero, so the plasmon can be many eV wide, and another zero could have counted. Its energy hasn't been tested against measurement."], "structure": {"cell": {"a": 5.513, "c": 3.9}, "sites": [["Ta", "1a", 0, 0, 0], ["Nb", "1c", 0.5, 0.5, 0], ["Ir", "2f", 0, 0.5, 0], ["Ir", "4k", 0.2501, 0.2501, 0.5]], "relaxed_in": "r²SCAN", "starting_structure": "a calculated one from the Alexandria database"}, "values": {"unscreened_plasma_energy_of_free_electrons_eV": 5.41, "polarisation_of_plasmon_and_onset": "none, as they are those of the mean ε", "lowest_plasmon_eV": 13.98, "interband_onset_eV": null, "reflectance_percent": {"450 nm": 61, "550 nm": 61, "633 nm": 58, "650 nm": 58}, "permittivity_at_633_nm": {"ε1": 26, "ε2": 36}, "interband_ε2": {"0.5 eV": 6.2, "0.75 eV": 20, "1 eV": 31, "1.25 eV": 36, "1.5 eV": 24, "2 eV": 37, "3 eV": 41, "5 eV": 14}, "colour_CIELAB": {"L*": 82, "a*": 0, "b*": -1, "C*": 1}, "sunlight_absorbed_by_an_opaque_piece_percent": 41, "daylight_through_a_10_nm_film_percent": 9, "width_of_hyperbolic_range_eV": 0.0, "absorption_of_a_small_sphere_in_water_um2_per_um3": {"400 to 700 nm": 5.5, "700 to 1350 nm": 3.2}, "mean_interband_ε2_from_800_to_2500_nm": 26}, "ground_state": {"method": "r²SCAN", "program": "dft", "energy_above_hull_meV_per_atom": 6, "magnetic_order": "none"}, "notes_on_the_results": {"notes": ["The mean ε₁ first rises through zero at 0.71 eV, but with an ε₂ of 25 that is too damped to count as a plasmon. The lowest zero that is sharp, or has little loss, is the plasmon at 13.98 eV.", "Up to 8 eV, the mean ε₂ of the transitions between bands has local peaks of 36 at 1.2 eV and 43 at 2.9 eV. It is already over 1 at 0.3 eV, the lowest energy that is looked at, so no onset is given. A clear window, in which it stays under 1 just above the plasmon, is looked for only where the plasmon lies under 5 eV.", "Between 0.5 and 5 eV, a small sphere of it in water absorbs with its most prominent peak at 1.48 eV, where its cross-section for each volume is 4.4 μm² per μm³ and ε is 12 + 26i for the polarisation that absorbs most. By 5 eV that cross-section has risen further, to 32. The sphere's plasmon needs ε₁ near −3.5 and a small ε₂."]}, "run_times": {"this_property": ["r²SCAN single point with independent-particle optics (8 atoms, 504 k-points, 252-point k-mesh for the optics, 143 bands, k·p interpolation between the k-points): 1.7 min on 4 vCPUs (AMD EPYC)."]}}